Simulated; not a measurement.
{"film": "RhSi", "face": "MnP-type RhSi(011)", "precursor": "Rh(CH2CHCH2)3", "co_reactants": ["SiCl4", "H2"], "about": "A calculated cycle of thermal atomic layer deposition (ALD), in growth on one face of the film itself, so it says nothing of nucleation on another material. Its values are calculated, and use a measurement only where they say so. The precursor and the process may never have been tried, and volatility wasn't calculated. * marks an adsorbed species, (g) a gas and (s) a solid. Formulas show which atoms are joined, and no multiple bonds.", "caveat": "In rev-vdW-DF2's tests of this slab with Cl, CO and an adatom, a finer k-mesh than the energies' moved an energy of adsorption by up to 0.02 eV (1.2%), and more held layers by 0.05 eV (3.8%), where the percentages are of those energies' mean size. The film is taken to be this form of the crystal, though it may grow in another, or be amorphous.", "series": ["Thermal ALD on MnP-type RhSi(011) with SiCl4 and then H2, in which the metal's precursor changes", "Thermal ALD on MnP-type RhSi(011) from Rh(CH2CHCH2)3, in which the co-reactant changes", "Thermal ALD from Rh(CH2CHCH2)3 and SiCl4 and then H2, in which the film or its face changes"], "conditions": "Rh(CH2CHCH2)3 at 10 Pa for 2 s, then SiCl4 at 100 Pa for 10 s, then H2 at 100 Pa for 10 s, each followed by 5 s in vacuum.", "method": {"slab": "The slab was cut from the crystal at rev-vdW-DF2's lattice (a = 5.570, b = 3.107, c = 6.393 Å), and is 7.0 Å thick, with its lowest 50% of atoms held and Si outermost. In rev-vdW-DF2 it had the lowest surface energy of 38 endings of 9 low-index faces that aren't polar, each in its smallest cell, at chemical potentials midway between those of the film's equilibria with its two neighbouring solids.", "dft": "Plane-wave PAW DFT in our DFT code. Each adsorbed fragment and each step was calculated alone on a slab about 11 to 14 Å wide. Learned potentials proposed poses and paths, and rev-vdW-DF2 gave the structures and the adsorbates' harmonic vibrations. r²SCAN+rVV10, optB88-vdW and RPBE are single points on those. optB88-vdW is close kin to rev-vdW-DF2, so their agreement shows little. RPBE has no dispersion, and can leave a molecule unbound on those structures, which acts as a false barrier to its landing, so its kinetics means little for bulky precursors.", "network": "The steps were listed by rule: the loss of each ligand, the scissions of small fragments, chosen transfers of H and of ligands, and the ways to volatile products. A step outside that list may be faster. A metal complex or silane that any of our cycles doses is taken only in the pose in which it lands, even where a step makes it on the face. Some have a form that is lower by 0.2 to about 2 eV, so such a step can be far too slow. A larger ligand breaks down only by the one or two routes that a rough search with the learned potential PET-MAD found easiest, and takes H in one order. That choice matters: for one Ru precursor, adding other cycles' carbon fragments cut the growth 7 to 600 times, and the precursor's own deposition thousands of times.", "rates": "Harmonic transition-state theory, on the adsorbates' own modes less a saddle's lowest, with those under 50 cm⁻¹ raised to that, and ideal gases with their full entropy. There's no tunnelling, and equivalent paths count once. Diffusion and a molecule's landing in its adsorbed state are assumed to have no barrier. An atom joins or leaves a solid, with no barrier, as a bare adatom. On a flat face a lone one usually lies well above the solid, so the last ligand may leave more easily at a real step or island. A metal atom can also do so with one of the face's O, as at a kink, and in a further run with one halogen. Either can give etching, which may or may not be real. Where DFT's layers of a compound film's own elements, or of Al or Zn, gather into islands, atoms also pass straight between those and the solids, which can speed etching as well as growth, though a step's values are a lone adatom's. Other atoms first have to leave theirs.", "simulation": "Our own mean-field rate equations, with 15 sites a nm² and nothing fitted to measurements, ran from the clean face for up to 100 cycles. Residues can go on building up for thousands, so even a growth that isn't marked as still changing may later fall, or stop. By-products never return, one with a metal, Si or B but no C or H leaves no faster than its vapour pressure in that functional allows (where it isn't also a reactant, and the calculated solids and 100 Pa of O2 can make it up; RPBE's is often many powers of ten above the others', and can give false etching), and the face keeps its structure. In a cycle, residues stay on top and block the face, and a solid that their chemical potentials favour is only noted. The precursor was also run by itself, on the steps that all its cycles on this face share, and once more with its metal's carbides, nitrides, oxides and phosphides free to grow and one atomic layer of the film within reach. Any carbon of its own can also become graphite, with no barrier, in a third such run, and in no other. In those three its own O, and its N except on a nitride, are crowded as its other fragments are. No other solid has a surface of its own, so the model can miss the growth of an oxide that ends a real window. The cycles ended sooner only where they repeated exactly, or were very slow to integrate. Any others are marked as still changing if their deposit varied by over 5% plus 0.005 atoms a nm² in the last 30, unless they swing. A swing's mean can depend on the time steps. The metal and each calculated compound of the film's two elements can grow, with no barrier to nucleation or to mixing, though a bare metal atom reaches a compound only through its pure solid, and one atomic layer of the earlier film can react in each cycle, or in the whole of a reactant's run by itself. Many windows rest on that depth. Si or B that nothing takes up stays adsorbed, so its dose limits itself by assumption. Bare foreign adatoms that are under 1e-20 a site name no solid, unless the face also holds islands of them, or bare carbon chains. A gas whose solids weren't calculated is assumed to have another halide's vapour pressure: RhCl3 takes RhI3's. In rev-vdW-DF2 at 300 °C, 37 pairs of one metal's like chlorides, bromides and iodides, of which at least one was under 100 Pa, differed by a mean 0.8 powers of ten (6% of the free energy of vaporisation), and Mo's and Rh's fluorides by up to 4.", "crowding": "A fragment's binding weakens as in DFT's layers of it, or of one with the same two or more atoms other than H, and steeply beyond the densest, which a small cell can make too sharp for a large ligand. Any other, and NH3, is raised by the layer's spreading pressure times its van der Waals footprint, and if it's volatile by at most its binding. Any attraction in DFT's layers is left out, unless single atoms gather into islands. A gas with a calculated vapour pressure counts as volatile above 1e-4 Pa, a sharp switch that can itself start or stop the growth. Only this cycle's own layers lend their curves, so another cycle on this face may crowd the same fragment differently. A molecule that may lie on top of the layer takes almost no room, so one that evaporates slowly can pile up past a layer. A metal complex's saddle is raised as its reactants are, and any other by the mean of its two sides. There are no hydrogen bonds between unlike species, so NH3 and H2O are hindered too much. In 5678 of our rev-vdW-DF2 calculations of a fragment or a saddle in a layer of another, made after this rule was chosen, the mean rise was 0.52 eV, and 0.80 eV by this rule, whose mean error was 0.50 eV (77% of the rises' mean size). 40% of those layers were of O, CO, Cl or F, and 75% on pure metals. A full layer can jam, since a step's products need their whole size in it, which can give a false lack of growth. Growth can be very sensitive to those sizes: making one residue 7% smaller cut one cycle's a hundredfold, and giving fragments that differ only in H their own sizes, in place of one, moved some onsets by over 200 K, in several functionals alike. The model also assumes that H crowds only H, that bare metal atoms crowd only each other, that a co-reactant's own O, N, halogen, Si, B, Al or Zn species crowd only each other (but for O beside a halide or oxide precursor), and that all the rest crowd each other. In DFT's layers those groups do crowd each other. The assumption stands in for a real layer's defects and for reactions on top of it, so the groups' amounts can add up to more than a real face holds. One further run has a single group. Where a layer was calculated in two cells, and its lone fragment binds more strongly in the wider one than in the narrower, that gain is left out, as is any smaller repulsion."}, "checks_against_measurements": ["This model missed our pass mark against published processes (70% of each outcome right, and temperatures within 50 K, better than guessing their median and 75% in order). So did an earlier version, whose cases guided its changes. It ran at its own doses, on flat faces, and is fitted to no case, but wasn't built blind to any. Growth counted, self-limited or not, at any temperature that the paper tried, unless one foreign solid stayed favoured. The figures are rev-vdW-DF2's. Its new cases are too few for a pass. Of 6 processes that grew the metal, it grew it in 3, but all of those are just old cases with one more dose. In 6 that grew an oxide or a nitride, it grew no metal, but nothing else either. For 7 precursors, its temperatures of decomposition were a mean 219 K from the published ones (42% of the absolute temperature; +162 K with its sign), or 120 K (23%; +40 K) if their carbon can become graphite, against 85 K for guessing their median. Many of the published ones are only upper bounds, and one is disputed. On the old cases, which are no test of the changes, it grew the metal in 19 of the 24 that did (RPBE in 4, and rev-vdW-DF2 in 2 if every adsorbate crowds every other), and wrongly in 3 of the 11 that didn't. It was off by 78 K (16%; +58 K) in 18 lowest reported temperatures of growth, against 47 K for guessing, and by 267 K (50%; +255 K) in 8 of decomposition, or 126 K (24%; +37 K) with graphite, against 86 K. Temperatures outside 50 to 650 °C count as those ends, and without graphite 9 of the 15 precursors didn't decompose below 650 °C. Most of the processes that grew the metal burn the ligands of Ru, Rh or Ir, and none confirms the model's growth from a chloride, or of a silicide or an aluminide.", "Against the tabulated enthalpies of 26 whole reactions of 12 precursors (halides, carbonyls and RuO₄), for each molecule of precursor, the mean absolute error was 1.57 eV (47% of the mean size) in rev-vdW-DF2, 1.59 (47%) in r²SCAN+rVV10, 1.94 (57%) in optB88-vdW and 1.76 (52%) in RPBE. Every one was too far uphill in every method, so the methods' spread doesn't show this error. VASP repeated three of them in all but RPBE, and was a further 0.05 to 0.36 eV uphill (2% to 13% of the error). In rev-vdW-DF2, 93 differences between them of over 0.3 eV (5.1 on average) were 15% off, and 95% had the right sign. So rev-vdW-DF2 missed our pass mark (0.5 eV and 15%). For 3 that burn two precursors' ligands, the mean absolute error was 5.53 eV (8.9% of the mean size) in rev-vdW-DF2, 4.46 (7.1%) in r²SCAN+rVV10, 5.67 (9.1%) in optB88-vdW and 4.88 (7.8%) in RPBE. So rev-vdW-DF2 missed our pass mark (the same).", "Against 15 barriers of small molecules on Ru, Rh, Ir and NiAl, derived from measurements (three are those of functionals that match molecular beams, one of them RPBE), the mean absolute error was 0.41 eV (46% of the mean size) in rev-vdW-DF2, 0.50 (55%) in r²SCAN+rVV10, 0.35 (39%) in optB88-vdW and 0.16 (18%) in RPBE. On average rev-vdW-DF2 put the 7 from the gas 0.56 eV (77%) too low, the 5 splittings on the surface 0.29 eV (31%) too low and the 3 recombinations 0.28 eV (22%) too high. In rev-vdW-DF2, 29 differences between them of over 0.2 eV (0.87 on average) were 58% off, and 86% had the right sign. So rev-vdW-DF2 missed our pass mark (0.2 eV and 25%, with differences under 50% off and 85% right in sign). RPBE met it. Trends between faces are barely tested. No measured case had a halogen, a precursor or a large ligand, or was on Mo or a silicide.", "Against 9 binding energies of H, O and small molecules on Ru, Rh and Ir, derived from measurements, the mean absolute error was 0.33 eV (29% of the mean size) in rev-vdW-DF2, 0.49 (43%) in r²SCAN+rVV10, 0.33 (29%) in optB88-vdW and 0.29 (25%) in RPBE. In rev-vdW-DF2, all of them were too strong. RPBE's error is mostly that of NH₃ and two alkanes, which it binds too weakly or not at all. In rev-vdW-DF2, 7 differences between them of over 0.2 eV (0.61 on average) were 25% off, and 100% had the right sign. So rev-vdW-DF2 missed our pass mark (0.2 eV and 25%, with differences under 50% off and 85% right in sign). Trends between faces are barely tested. No measured case had a halogen, a precursor or a large ligand, or was on Mo or a compound."], "this_network": {"fragments": 63, "steps": {"with a saddle": 81, "with no saddle on their lowest proposed path": 8, "with an estimated top": 2, "dropped, since a fragment of theirs falls apart by itself": 1, "left out for want of a value": 1}, "layers": 13, "left_out": ["Rh(CH2CHCH2)* + H* → Rh* + CH3CHCH2*"]}, "how_steps_are_given": "Each functional's list is the reaction energy and the barrier (electronic, in eV), and log10 of the rate constant per second at 200, 300 and 400 °C. All are for the bare face, and count from reactants that lie apart, so crowding changes them. A rate is the constant times each reactant's coverage, and a landing's is for one site at its dose's pressure. The bonds and the prefactor are rev-vdW-DF2's, and the prefactor goes with the electronic barrier at 300 °C. The lists of fastest steps rank only scissions, chosen transfers and desorption, and not additions or most other reverse steps, which may be faster.", "cycle": {"simulation": "rev-vdW-DF2's at 200 °C", "outcome": "self-limited growth, off the film's composition", "its last cycle's balance for each Rh atom, to two figures, without traces but with side reactions, which an endless supply of gas can make huge": "Rh(CH2CHCH2)3(g) + 1.5 H2(g) → Rh(s) + 3 CH3CHCH2(g)", "route": "One closed route along that cycle's net flows, for one unit of Rh. Others run beside it, so its net reaction needn't be the balance. On balance this route takes up no SiCl4.", "net": {"reaction": "Rh(CH2CHCH2)3(g) + 3/2 H2(g) → Rh(s) + 3 CH3CHCH2(g)", "electronic energy, and free energy at 200, 300 and 400 °C with each gas at 1 bar, in eV": {"rev-vdW-DF2": [-1.94, -2.59, -2.77, -2.94], "r²SCAN+rVV10": [-1.99, -2.63, -2.81, -2.98], "optB88-vdW": [-1.96, -2.61, -2.79, -2.95], "RPBE": [-2.39, -3.03, -3.21, -3.38]}, "agreement": "The functionals agree on the sign at 300 °C, where they differ by up to 0.44 eV, or 15% of its mean size.", "by_other_methods": {"about": "Enthalpy at 298 K, partly from measurement. The gases and the solid's free atoms are in each method, in Gaussians, with rev-vdW-DF2's vibrations. The atoms condense by their elements' measured enthalpies of sublimation (CRC Handbook, 2000), and a compound forms from its elements in rev-vdW-DF2. It has no spin–orbit coupling, whose lowering of a heavy atom would put deposition further downhill. No rate or simulation uses it. Against the tabulated enthalpies of 12 reductions of gaseous halides and oxides by H₂, the mean absolute error was 0.46 eV (20% of the mean size) in ωB97M-V, 0.55 (23%) in ωB97M(2) and 0.35 (15%) in CCSD(T). So ωB97M-V missed our pass mark (0.5 eV and 15%). On the 26 reactions by which the slabs' methods were checked, the mean absolute error was 0.72 eV (21% of the mean size) in ωB97M-V, 0.85 (25%) in ωB97M(2) and 0.32 (9.4%) in CCSD(T). On the 3 that burn ligands, the mean absolute error was 1.68 eV (2.7% of the mean size) in ωB97M-V, 1.68 (2.7%) in ωB97M(2) and 0.32 (2.1%) in CCSD(T) (on the 1 that gave a value). No scored case had Rh or Ir.", "enthalpy_at_25_°C_eV": {"CCSD(T)": -1.95, "ωB97M-V": -2.56, "ωB97M(2)": -1.75}}}, "doses": [{"dose": "Rh(CH2CHCH2)3", "sum": "Rh(CH2CHCH2)3(g) → Rh(s) + 3/2 CH3CHCH2(g) + 3/2 CH2CHCH*", "steps": [{"step": "Rh(CH2CHCH2)3(g) → Rh(CH2CHCH2)3*", "rev-vdW-DF2": [-1.28, 0.0, 3.7, 3.7, 3.7], "r²SCAN+rVV10": [-1.51, 0.0, 3.7, 3.7, 3.7], "optB88-vdW": [-1.42, 0.0, 3.7, 3.7, 3.7], "RPBE": [-0.2, 0.0, 0.4, 0.2, 0.0]}, {"step": "Rh(CH2CHCH2)3* → Rh(CH2CHCH2)2(CH2CHCH)* + H*", "rev-vdW-DF2": [-1.42, 0.02, 13.0, 13.1, 13.1], "r²SCAN+rVV10": [-1.59, 0.01, 13.0, 13.1, 13.1], "optB88-vdW": [-1.34, 0.07, 12.8, 12.7, 12.6], "RPBE": [-0.37, 0.43, 8.9, 9.5, 9.9], "bonds_at_the_saddle": "C–H 1.49 Å", "log10_prefactor": 13.2}, {"step": "Rh(CH2CHCH2)2(CH2CHCH)* → Rh(CH2CHCH2)2* + CH2CHCH*", "rev-vdW-DF2": [-0.74, 0.73, 5.5, 6.9, 7.9], "r²SCAN+rVV10": [-0.81, 0.72, 5.6, 7.0, 8.0], "optB88-vdW": [-0.73, 0.68, 6.0, 7.3, 8.3], "RPBE": [-1.0, 0.43, 8.7, 9.5, 10.1], "bonds_at_the_saddle": "Rh–C 3.07 Å", "log10_prefactor": 13.3}, {"step": "Rh(CH2CHCH2)2* → Rh(CH2CHCH2)* + CH2CHCH2*", "rev-vdW-DF2": [-0.46, 0.49, 8.9, 9.7, 10.3], "r²SCAN+rVV10": [-0.47, 0.57, 8.0, 9.0, 9.7], "optB88-vdW": [-0.49, 0.44, 9.3, 10.1, 10.6], "RPBE": [-0.77, 0.38, 10.0, 10.7, 11.1], "bonds_at_the_saddle": "Rh–C 2.65 Å", "log10_prefactor": 14.0}, {"step": "Rh(CH2CHCH2)* → Rh* + CH2CHCH2*", "note": "Its lowest proposed path had no saddle. Any further barrier is the height of a pose on that path over the lowest one.", "rev-vdW-DF2": [0.77, 1.04, 1.8, 3.8, 5.1], "r²SCAN+rVV10": [0.86, 1.14, 0.7, 2.9, 4.4], "optB88-vdW": [0.7, 0.99, 2.4, 4.2, 5.5], "RPBE": [0.77, 1.18, 0.3, 2.5, 4.1], "log10_prefactor": 12.9}, {"step": "CH2CHCH2* → CH2CHCH* + H*", "times": "1/2", "rev-vdW-DF2": [0.12, 0.94, 3.6, 5.2, 6.3], "r²SCAN+rVV10": [0.05, 0.99, 3.1, 4.8, 5.9], "optB88-vdW": [0.11, 0.97, 3.4, 5.0, 6.2], "RPBE": [0.23, 0.99, 3.2, 4.8, 6.0], "bonds_at_the_saddle": "C–H 1.19 Å", "log10_prefactor": 13.5}, {"step": "CH2CHCH2* + H* → CH3CHCH2*", "times": "3/2", "rev-vdW-DF2": [0.0, 0.62, 7.1, 8.2, 9.0], "r²SCAN+rVV10": [0.06, 0.7, 6.3, 7.5, 8.3], "optB88-vdW": [-0.02, 0.68, 6.5, 7.7, 8.5], "RPBE": [-0.05, 0.69, 6.3, 7.6, 8.4], "bonds_at_the_saddle": "C–H 1.47 Å", "log10_prefactor": 13.6}, {"step": "CH3CHCH2* → CH3CHCH2(g)", "times": "3/2", "rev-vdW-DF2": [0.96, 0.96, 8.3, 9.9, 11.1], "r²SCAN+rVV10": [1.1, 1.1, 6.8, 8.7, 10.0], "optB88-vdW": [1.02, 1.02, 7.6, 9.4, 10.6], "RPBE": [0.26, 0.26, 13.0, 13.1, 13.1], "log10_prefactor": 18.4}, {"step": "Rh* → Rh(s)", "reaction_energy_eV": {"rev-vdW-DF2": -0.7, "r²SCAN+rVV10": -0.77, "optB88-vdW": -0.65, "RPBE": -0.54}}]}, {"dose": "H2", "sum": "3/2 CH2CHCH* + 3/2 H2(g) → 3/2 CH3CHCH2(g)", "steps": [{"step": "H2(g) → H2*", "times": "3/2", "rev-vdW-DF2": [-0.05, 0.0, 5.8, 5.7, 5.7], "r²SCAN+rVV10": [-0.05, 0.0, 5.8, 5.7, 5.7], "optB88-vdW": [-0.07, 0.0, 5.8, 5.7, 5.7], "RPBE": [0.01, 0.01, 5.8, 5.7, 5.7]}, {"step": "H2* → 2 H*", "times": "3/2", "note": "Its top is the highest of several saddles.", "rev-vdW-DF2": [-0.52, 0.21, 8.6, 8.8, 9.0], "r²SCAN+rVV10": [-0.69, 0.15, 9.3, 9.4, 9.5], "optB88-vdW": [-0.55, 0.32, 7.4, 7.8, 8.1], "RPBE": [-0.46, 0.39, 6.7, 7.3, 7.7], "bonds_at_the_saddle": "H–H 1.30 Å", "log10_prefactor": 10.7}, {"step": "CH2CHCH* + H* → CH2CHCH2*", "times": "3/2", "rev-vdW-DF2": [-0.12, 0.82, 4.5, 6.1, 7.2], "r²SCAN+rVV10": [-0.05, 0.95, 3.2, 5.0, 6.2], "optB88-vdW": [-0.11, 0.85, 4.2, 5.8, 6.9], "RPBE": [-0.23, 0.75, 5.3, 6.7, 7.7], "bonds_at_the_saddle": "C–H 1.19 Å", "log10_prefactor": 13.3}, {"step": "CH2CHCH2* + H* → CH3CHCH2*", "times": "3/2", "values": "as above"}, {"step": "CH3CHCH2* → CH3CHCH2(g)", "times": "3/2", "values": "as above"}]}]}, "competing_reactions": {"fastest_steps_of_each_reactant_and_ligand": {"Rh(CH2CHCH2)3*": [{"step": "Rh(CH2CHCH2)3* → Rh(CH2CHCH2)2(CH2CHCH)* + H*", "values": "as above"}, {"step": "Rh(CH2CHCH2)3* → Rh(CH2CHCH2)2* + CH2CHCH2*", "note": "Its lowest proposed path only rose, with no saddle, so the barrier is a lower bound for that path.", "rev-vdW-DF2": [-2.28, 0.27, 10.0, 10.5, 10.9], "r²SCAN+rVV10": [-2.45, 0.31, 9.6, 10.2, 10.6], "optB88-vdW": [-2.18, 0.26, 10.1, 10.6, 10.9], "RPBE": [-1.6, 0.19, 10.9, 11.2, 11.4], "log10_prefactor": 12.9}, {"step": "Rh(CH2CHCH2)3* → Rh(CH2CHCH2)2(CH2CCH2)* + H*", "rev-vdW-DF2": [-1.5, 0.85, 5.9, 7.2, 8.1], "r²SCAN+rVV10": [-1.72, 0.86, 5.8, 7.1, 8.1], "optB88-vdW": [-1.37, 0.93, 5.0, 6.5, 7.5], "RPBE": [-0.41, 1.13, 2.8, 4.7, 6.0], "bonds_at_the_saddle": "C–H 1.71 Å", "log10_prefactor": 14.7}, {"step": "Rh(CH2CHCH2)3* → Rh(CH2CHCH2)3(g)", "rev-vdW-DF2": [1.28, 1.28, 4.7, 7.1, 8.6], "r²SCAN+rVV10": [1.51, 1.51, 2.3, 5.0, 6.9], "optB88-vdW": [1.42, 1.42, 3.2, 5.8, 7.6], "RPBE": [0.2, 0.2, 13.0, 13.1, 13.1], "log10_prefactor": 18.3}], "SiCl4*": [{"step": "SiCl4* → SiCl4(g)", "rev-vdW-DF2": [0.43, 0.43, 11.7, 12.3, 12.6], "r²SCAN+rVV10": [0.51, 0.51, 10.9, 11.6, 12.1], "optB88-vdW": [0.56, 0.56, 10.4, 11.2, 11.7], "RPBE": [-0.28, 0.0, 13.0, 13.1, 13.1], "log10_prefactor": 16.1}, {"step": "SiCl4* → SiCl3* + Cl*", "rev-vdW-DF2": [-1.37, 0.88, 3.3, 4.9, 6.0], "r²SCAN+rVV10": [-1.42, 1.02, 1.8, 3.7, 5.0], "optB88-vdW": [-1.32, 0.88, 3.3, 4.9, 6.0], "RPBE": [-0.91, 1.16, 0.3, 2.5, 4.0], "bonds_at_the_saddle": "Cl–Si 2.15 Å", "log10_prefactor": 12.6}], "H2*": [{"step": "H2* → H2(g)", "rev-vdW-DF2": [0.05, 0.05, 11.7, 11.7, 11.6], "r²SCAN+rVV10": [0.05, 0.05, 11.7, 11.7, 11.6], "optB88-vdW": [0.07, 0.07, 11.6, 11.5, 11.5], "RPBE": [-0.01, 0.0, 12.4, 12.3, 12.1], "log10_prefactor": 12.2}, {"step": "H2* → 2 H*", "values": "as above"}], "CH2CHCH2*": [{"step": "CH2CHCH2* → CH2CHCH* + H*", "values": "as above"}, {"step": "CH2CHCH2* → CH2CCH2* + H*", "rev-vdW-DF2": [0.42, 1.26, 1.0, 3.0, 4.5], "r²SCAN+rVV10": [0.38, 1.33, 0.2, 2.4, 3.9], "optB88-vdW": [0.43, 1.4, -0.5, 1.7, 3.4], "RPBE": [0.63, 1.48, -1.3, 1.1, 2.8], "bonds_at_the_saddle": "C–H 1.72 Å", "log10_prefactor": 14.1}]}, "the_precursor_alone": {"about": "One dose and purge of the precursor on the clean face at 400 °C, in rev-vdW-DF2's simulation.", "gases_given_off_less_taken_up_per_nm2": {"CH3CHCH2(g)": 39, "CH2CCH2(g)": 38, "Rh(CH2CHCH2)3(g)": -27, "C2H2(g)": 6.9, "H2(g)": 4.4, "C2H4(g)": 0.17, "CH3(g)": 0.039}, "left_on_each_nm2": {"C2*": 0.12, "Rh*": 0.093}, "one_of_its_routes": "Rh(CH2CHCH2)3(g) → Rh(s) + 3/2 CH3CHCH2(g) + 3/2 CH2CCH2(g)", "steps": [{"step": "Rh(CH2CHCH2)3(g) → Rh(CH2CHCH2)3*", "values": "as above"}, {"step": "Rh(CH2CHCH2)3* → Rh(CH2CHCH2)2(CH2CHCH)* + H*", "values": "as above"}, {"step": "Rh(CH2CHCH2)2(CH2CHCH)* → Rh(CH2CHCH2)2* + CH2CHCH*", "values": "as above"}, {"step": "Rh(CH2CHCH2)2* → Rh(CH2CHCH2)* + CH2CHCH2*", "values": "as above"}, {"step": "Rh(CH2CHCH2)* → Rh* + CH2CHCH2*", "values": "as above"}, {"step": "Rh* → Rh(s)", "values": "as above"}, {"step": "CH2CHCH2* → CH2CCH2* + H*", "times": "3/2", "values": "as above"}, {"step": "CH2CHCH* + H* → CH2CHCH2*", "values": "as above"}, {"step": "CH2CHCH2* + H* → CH3CHCH2*", "times": "3/2", "values": "as above"}, {"step": "CH3CHCH2* → CH3CHCH2(g)", "times": "3/2", "values": "as above"}, {"step": "CH2CCH2* → CH2CCH2(g)", "times": "3/2", "rev-vdW-DF2": [1.84, 1.84, -0.6, 2.6, 4.9], "r²SCAN+rVV10": [2.06, 2.06, -3.0, 0.7, 3.2], "optB88-vdW": [1.79, 1.79, -0.1, 3.1, 5.3], "RPBE": [0.94, 0.94, 9.0, 10.6, 11.7], "log10_prefactor": 18.8}]}, "by_thermodynamics": {"about": "Each reactant's most favourable overall reaction by itself or with the film, whatever its rate, among the calculated solids and this network's gases, by rev-vdW-DF2's free energy at 300 °C.", "Rh(CH2CHCH2)3": {"reaction": "3/2 RhSi(s) + Rh(CH2CHCH2)3(g) → 1/2 Rh5Si3(s) + 21/4 C(s) + 15/4 CH4(g)", "electronic energy, and free energy at 200, 300 and 400 °C with each gas at 1 bar, in eV": {"rev-vdW-DF2": [-5.8, -7.54, -7.87, -8.18], "r²SCAN+rVV10": [-5.97, -7.71, -8.04, -8.36], "optB88-vdW": [-5.79, -7.53, -7.86, -8.18], "RPBE": [-5.33, -7.07, -7.4, -7.71]}, "agreement": "The functionals agree on the sign at 300 °C, where they differ by up to 0.64 eV, or 8% of its mean size."}, "SiCl4": "none", "H2": "none"}, "decomposition_in_the_gas": {"method": "Single points in Gaussian bases in our DFT code, on PBE0-D3(BJ) structures, for the single steps that a search with the learned potential OrbMol-v2 found likeliest. Saddles have transition-state theory's rates, and bonds that break without one a ceiling, from rejoining at every collision. The rates are for 10 Pa of the vapour in 100 Pa of N2, and are forward ones alone, so less is lost where the products rejoin. Surfaces, chains and routes of several steps aren't counted, and can be far faster. Against 5 measured rates of silanes' and aluminium alkyls' eliminations at high pressure, the rates were off by a mean factor of 18.1 in ωB97M-V, 19.8 in PBE0-D3(BJ) and 86.0 in r²SCAN-D4. As free-energy barriers, in ωB97M-V, 8 differences between them of over 0.2 eV (0.68 on average) were 29% off, and 100% had the right sign. So ωB97M-V missed our pass mark (tenfold, with differences under 50% off and 85% right in sign). No transition metal's rate was checked, nor the slowing at low pressure. These rates aren't in the simulation.", "Rh(CH2CHCH2)3": {"fastest_at_400_°C": "Rh(CH2CHCH2)3 → Rh(CH2CHCH2)2 + CH2CHCH2", "doubts": ["Some of these results are doubtful; see the notes after them."], "log10 of a ceiling on the calculated channels' forward rate per second at 200, 300 and 400 °C": {"ωB97M-V": [-1.8, 1.6, 3.9], "PBE0-D3(BJ)": [-2.3, 1.6, 4.2], "r²SCAN-D4": [-3.0, 1.0, 3.7], "ωB97M(2)": [-7.4, -2.7, 0.6], "CCSD(T)": [-5.3, -1.0, 2.1]}, "notes_on_the_results": {"doubts": ["The total lacks Rh(CH2CHCH2)3 → RhH(CH2CHCH2)2 + CH2CCH2, which has no rate but may be faster.", "ωB97M-V's energy of Rh(CH2CHCH2)3 → Rh(CH2CHCH2)2 + CH2CHCH2 is 34 kJ/mol below CCSD(T)'s 261 (both electronic), so the main value is unsure.", "The energy of Rh(CH2CHCH2)3 → Rh(CH2CHCH2)2 + CH2CHCH2 by ωB97M(2) lies 51 kJ/mol outside the other functionals' 221 to 227 (all electronic). Either side may be wrong."]}}, "SiCl4": {"fastest_at_400_°C": "SiCl4 → SiCl3 + Cl", "log10 of a ceiling on the calculated channels' forward rate per second at 200, 300 and 400 °C": {"ωB97M-V": [-33.7, -25.2, -19.3], "PBE0-D3(BJ)": [-31.8, -23.6, -18.0], "r²SCAN-D4": [-31.6, -23.5, -17.9], "ωB97M(2)": [-33.3, -24.9, -19.1], "CCSD(T)": [-32.7, -24.4, -18.6]}}, "H2": {"fastest_at_400_°C": "H2 → 2 H", "log10 of a ceiling on the calculated channels' forward rate per second at 200, 300 and 400 °C": {"ωB97M-V": [-39.8, -31.6, -25.8], "PBE0-D3(BJ)": [-38.0, -30.1, -24.5], "r²SCAN-D4": [-39.4, -31.3, -25.6], "ωB97M(2)": [-39.8, -31.6, -25.8], "CCSD(T)": [-40.2, -31.9, -26.1]}}}}, "simulated_growth": {"about": "Simulated every 25 °C. Growth is the metal's atoms a nm² in the last cycle, and counts from 0.15. It's unlimited, as in chemical vapour deposition, if it's over 30 or if a dose of the precursor by itself still deposits over a quarter as much after 200 to 1,900 s of it, on the shared steps, which lack any traps or routes that this cycle's add. That deposit may then still be changing, by tenfold or more. What one reactant deposits otherwise is named at about that share, and etching is a net loss of the metal. Such rates assume an endless supply of gas. Self-limited growth needn't be saturated, since the cycle may clear the residues that stop a reactant by itself. A window is where growth is self-limited, the metal's share of the deposit is within 9 at.% of the film's, the precursor doesn't go on depositing with its residues, and no foreign solid is named. One is named only if it's favoured at the end of every dose (in unlimited growth, of the precursor's), among the elements and the incomplete set of compounds, nearly all binary, that were calculated. The face also has to hold over one atom a nm² of each of its foreign elements, even if only in whole ligands, so a solid may be favoured within a window too. Of several, the one that gains most for each of its atoms is named, though another may be more stable. Wherever growth passed those tests as self-limited, up to five cycles were also run with the precursor's dose 100 times as long, and likewise with that of any co-reactant with Al or Zn. The precursor's part of a deposit is its metal, and that co-reactant's is all the rest. Unless that part was then under 4.5 atoms a nm², or under 7.5 times the usual growth, whole runs followed with the dose 10 and 100 times as long, and one that swings gives its mean. A rise from one length to the next is steep if each usual dose's length adds over 0.15 atoms a nm², and over a quarter of the usual growth. Growth doesn't count as self-limited where that part passes 45 atoms a nm² (80 for the precursor on a metal, with a co-reactant of Si or B, or with one of Al or Zn where the precursor alone deposits under 0.15) with or after a steep rise, even if it then levels off. Where the hundredfold dose gave under 45, but over 13.5 and over 22.5 times the usual growth, a dose 1,000 times as long was run too, which counts only if its own rise is steep. All those runs start from the clean face, which a longer dose can poison sooner, so a rise can be missed. The amounts are given up to 400 °C, and not for the further runs. All four functionals put every checked deposition from a halide, a carbonyl or RuO4 too far uphill, by about half of its enthalpy's mean size, so a lack of growth, or etching, may be false even where they agree.", "doubt": "Any metal from the precursor by itself grows at this compound face's rates, though it would soon cover the face, so such growth may be false. As the precursor lands, a ligand already lets go of much of its hold on the metal, so its binding includes that, and its first barriers aren't those of the whole molecule. Whether a search finds such a form is partly chance, and can make similar precursors' binding differ by over 2 eV. The precursor's carbon has no sink in the model's main runs, so any that stays shuts the face, and limits the growth by assumption. A lack of deposition by the precursor alone, or a window's upper end, is therefore no sign that it's stable. In the other limit, if its carbon can also become graphite with no barrier, which may be too easy, the precursor alone first goes on depositing at 300 °C in rev-vdW-DF2. Only bare C atoms and chains become graphite, so any other fragments can jam the face, and delay that by over 100 K.", "rev-vdW-DF2": {"outcomes": {"50 °C": "no growth of RhSi", "75 to 300 °C": "self-limited growth, off the film's composition", "325 to 650 °C": "unlimited growth, off the film's composition, with solid C favoured"}, "°C": [100, 150, 200, 250, 300, 350, 400], "Rh in a cycle": [1.6, 2.7, 3.0, 3.0, 3.0, 4.0, 28], "Si in a cycle": [0, 0, 0, 0.025, 0.13, 0.37, 0.54], "Rh from the precursor alone, with no sink for its carbon": [0, 0, 0, 0, 0.18, 3.9, 28], "Rh from the precursor alone, if its residues can form solids, and its carbon graphite, with no barrier": [0, 0, 0, 0, 0.21, 4.1, 30], "still_changing_in_the_last_cycle": "50 °C", "C left in broken ligands by its first dose": [12, 17, 17, 17, 15, 0.57, 0.27], "at_50_°C_where_the_cycles_give_no_growth": {"left_on_each_nm2": {"Rh(CH2CHCH2)*": 3.9}, "most_limiting_step": "Rh(CH2CHCH2)* → Rh* + CH2CHCH2*, in the dose and purge of H2. Its barrier on the bare face is 1.04 eV. Made ten times faster both ways, it raises the growth a few cycles later from 0.045 to 0.22, the most of 7 tried that pile up no residue. Over the last 20 of 200 more cycles the mean growth is 0.21 with that haste, and 0.044 without. It makes a bare adatom, which real growth may not need."}}, "r²SCAN+rVV10": {"outcomes": {"50 to 75 °C": "no growth of RhSi", "100 to 350 °C": "self-limited growth, off the film's composition", "375 to 650 °C": "unlimited growth, off the film's composition, with solid C favoured"}, "°C": [100, 150, 200, 250, 300, 350, 400], "Rh in a cycle": [0.23, 2.2, 3.1, 3.1, 3.0, 2.9, 3.9], "Si in a cycle": [0, 0, 0, 0, 0.024, 0.11, 0.29], "Rh from the precursor alone, with no sink for its carbon": [0.019, 0, 0, 0, 0.0053, 0.31, 3.5], "Rh from the precursor alone, if its residues can form solids, and its carbon graphite, with no barrier": [0.019, 0, 0, 0, 0.0061, 0.36, 4.1], "C left in broken ligands by its first dose": [7.7, 12, 18, 18, 17, 15, 1.9], "at_75_°C_where_the_cycles_give_no_growth": {"left_on_each_nm2": {"Rh(CH2CHCH2)*": 3.8}, "most_limiting_step": "Rh(CH2CHCH2)* → Rh* + CH2CHCH2*, in the dose and purge of SiCl4. Its barrier on the bare face is 1.14 eV. Made ten times faster both ways, it raises the growth a few cycles later from 0.054 to 0.095, the most of 12 tried that pile up no residue. Over the last 20 of 200 more cycles the mean growth is 0.093 with that haste, and 0.02 without. It makes a bare adatom, which real growth may not need."}}, "optB88-vdW": {"outcomes": {"50 to 325 °C": "self-limited growth, off the film's composition", "350 to 650 °C": "unlimited growth, off the film's composition, with solid C favoured"}, "°C": [100, 150, 200, 250, 300, 350, 400], "Rh in a cycle": [2.5, 3.4, 3.4, 3.4, 3.4, 3.4, 5.7], "Si in a cycle": [0, 0, 0, 0.017, 0.11, 0.45, 0.76], "Rh from the precursor alone, with no sink for its carbon": [0, 0, 0, 0, 0.008, 2.9, 5.7], "Rh from the precursor alone, if its residues can form solids, and its carbon graphite, with no barrier": [0, 0, 0, 0, 0.0081, 3.0, 6.0], "C left in broken ligands by its first dose": [15, 18, 18, 18, 17, 14, 0.032]}, "RPBE": {"outcomes": {"50 to 125 °C": "no growth of RhSi", "150 to 300 °C": "self-limited growth, off the film's composition", "325 °C": "unlimited growth, off the film's composition, with solid C favoured", "350 to 650 °C": "unlimited growth, off the film's composition"}, "°C": [100, 150, 200, 250, 300, 350, 400], "Rh in a cycle": [0.052, 0.23, 0.3, 0.34, 0.41, 0.56, 0.64], "Si in a cycle": [0, 0, 0, 0, 0, 0, 0], "Rh from the precursor alone, with no sink for its carbon": [0.0052, 0.007, 0.007, 0.0096, 0.028, 0.56, 0.64], "Rh from the precursor alone, if its residues can form solids, and its carbon graphite, with no barrier": [0.0052, 0.007, 0.007, 0.0096, 0.31, 0.56, 0.64], "atoms a nm² in a cycle with longer doses of Rh(CH2CHCH2)3": {"300 °C": {"times as long": [1, 10, 100], "Rh": [0.41, 1.4, 10]}}, "earlier_cycles_that_did_grow_where_the_last_doesn't,_if_ten_or_more": {"125 °C": 31}, "C left in broken ligands by its first dose": [1.0, 1.2, 1.8, 1.9, 1.9, 1.4, 0.053], "at_125_°C_where_the_cycles_give_no_growth": {"left_on_each_nm2": {"Rh(CH2CHCH2)*": 0.83, "Rh*": 0.065}, "most_limiting_step": "Rh(CH2CHCH2)* → Rh* + CH2CHCH2*, in the dose and purge of H2. Its barrier on the bare face is 1.18 eV. Made ten times faster both ways, it raises the growth a few cycles later from 0.11 to 0.2, the most of 4 tried that pile up no residue. Over the last 20 of 200 more cycles the mean growth is 0.2 with that haste, and 0.11 without. It makes a bare adatom, which real growth may not need."}}, "rev-vdW-DF2, if every adsorbate crowds every other": {"50 °C": "no growth of RhSi", "75 to 300 °C": "self-limited growth, off the film's composition", "325 to 650 °C": "unlimited growth, off the film's composition, with solid C favoured"}, "rev-vdW-DF2, if a metal atom can join or leave the film with one halogen, as at a kink": {"50 °C": "no growth of RhSi", "75 to 300 °C": "self-limited growth, off the film's composition", "325 to 650 °C": "unlimited growth, off the film's composition, with solid C favoured"}}, "one_simulated_cycle": {"about": "Cycle 100 of rev-vdW-DF2's simulation at 200 °C, on each nm². Only the largest amounts are given.", "doses": [{"dose": "Rh(CH2CHCH2)3", "gases_given_off_less_taken_up": {"CH3CHCH2(g)": 4.2, "Rh(CH2CHCH2)3(g)": -3.0, "H2(g)": 0.28, "CH2CCH2(g)": 0.0092}, "left_after_its_purge": {"CH2CHCH*": 4.7, "Cl*": 2.1}, "change_in_solids": {"Rh(s)": 3.0}}, {"dose": "SiCl4", "gases_given_off_less_taken_up": {}, "left_after_its_purge": {"CH2CHCH*": 4.7, "Cl*": 2.1}, "change_in_solids": {}}, {"dose": "H2", "gases_given_off_less_taken_up": {"H2(g)": -4.7, "CH3CHCH2(g)": 4.7, "HCl(g)": 0.01}, "left_after_its_purge": {"Cl*": 2.1}, "change_in_solids": {}}]}, "simulated_window_up_to_400_°C": {"rev-vdW-DF2": "none", "r²SCAN+rVV10": "none", "optB88-vdW": "none", "RPBE": "none", "agreement": "No functional has one.", "rev-vdW-DF2, if every adsorbate crowds every other": "none", "rev-vdW-DF2, if the steps whose tops weren't found have no barrier": "none", "rev-vdW-DF2, if a metal atom can join or leave the film with one halogen, as at a kink": "none", "self-limited growth, without the window's other conditions": {"rev-vdW-DF2": "75 to 300 °C", "r²SCAN+rVV10": "100 to 350 °C", "optB88-vdW": "50 to 325 °C", "RPBE": "150 to 300 °C"}}}